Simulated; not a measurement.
{"formula": "ScFe2C2", "space_group": "Fddd", "property": "magnetic ground state among collinear orders", "method": {"name": "r²SCAN", "program": "dft", "known_error": "On metals of V to Ni other than oxides and halides in our tests, it told rightly whether a magnet has a net moment or is an antiferromagnet in 82 of 96, made strong magnets' net moments 14% too large on average, and gave moments to 13 of 22 that have no magnetic order. Its competing phases and elements may have used any of our builds. Put on one zero, their energies agreed within 0.13 meV per atom in nine of ten, but about one magnetic run in fifty ended in another state."}, "notes": ["The moments are spins alone, and a site's is that within a sphere whose radius is about 0.4 of its atom's shortest bond.", "The polarisation is averaged over about 0.1 eV.", "Moments that are too large can reverse the polarisation's sign, as they do in iron.", "r²SCAN puts the magnetic metals Cr, Fe and Co too low in energy beside many of their compounds, so one that has been made can seem unstable, most of all where that element is among its competing phases.", "In our tests r²SCAN made most magnetic metals' net moments too large, a few by over half. A weak moment can be several times too large, and even a large one may not be real."], "caution": "Some of these results are doubtful; see the notes after them.", "structure": {"origin_choice": 2, "cell": {"a": 6.011, "b": 8.016, "c": 8.549}, "sites": [["Sc", "8a", 0.125, 0.125, 0.125], ["Fe", "16g", 0.125, 0.125, 0.4876], ["C", "16f", 0.125, 0.428, 0.125]], "relaxed_in": "r²SCAN", "starting_structure": "a calculated one from the Alexandria database"}, "values": {"magnetic_order": "ferromagnetic", "kind_of_order_is_decided_in_this_method": false, "net_moment_μB_per_formula_unit": 0.49, "magnetisation_T": 0.11, "site_moments_μB": {"Fe": 0.22}, "spin_polarisation_at_fermi_level_percent": 1, "list_of_orders": [{"order": "parallel spins", "energy_meV_per_magnetic_atom": 0}, {"order": "no moments", "energy_meV_per_magnetic_atom": 1.1}]}, "ground_state": {"method": "r²SCAN", "program": "dft", "energy_above_hull_meV_per_atom": 124}, "notes_on_the_results": {"notes": ["By their coarse meshes of k-points, the list's energies can be several meV off.", "The magnetic order is undecided, since the lowest states are too close to rank with confidence. One of them has no moments, and the values are for another. DFT often gives a metal weak moments that the real one lacks, so this one's may not be real.", "This is the lowest state found from 17 collinear starts. The list's distances and energies, per Fe, are from rougher runs with fewer k-points, on the structure relaxed from parallel spins. With the two compared states relaxed and with the full k-points, the best other state lies 1.1 meV per Fe higher."]}}